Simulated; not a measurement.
{"stack": "Al₂O₃ on Ga-terminated GaAs(001)", "model": "The clean cell has 257 atoms and is 11.3 × 11.3 Å in the plane. It repeats 18 Å of GaAs and 13 Å of amorphous Al₂O₃, with no vacuum. The cell is a periodic stack of 18 Å of GaAs(001), at its own r²SCAN lattice in the plane, and 13 Å of amorphous Al₂O₃, of about 3.2 g/cm³. The channel's two faces have 31 Ga–O and 2 Ga–H bonds. The film has just enough oxygen to close every shell. The learned potentials NEP89 and PET-MAD melted the film and cooled it over about 140 ps, with restraints that kept the faces' chosen bonds, the layers and a small dipole, and kept it from crystallising. It was chosen from several such quenches for a clean gap and a weak field in the channel, in r²SCAN. r²SCAN made and undid 24 defects in it, to let it settle, and relaxed its atoms and its period. A real interface has many local structures, and this is only one model.", "method": "Plane-wave PAW DFT, with waves that fade out about a cutoff of 510 eV and end at 561, the one k-point (¼, ¼, ¼) and 0.01 eV of Gaussian smearing. The meta-GGA r²SCAN and the screened hybrid HSE06 each relaxed all the atoms, at a fixed lattice. A layer's band edges are calculated apart, in the same functional on a k-mesh, and lined up by the potential at its inner atoms. They are the bulk material's, and lack a thin layer's confinement, though a monolayer's are those of the lone sheet. A crystal's have r²SCAN's shift from spin–orbit coupling, which nothing else has, and a glass's lie in the tails of its bands. The edges of GaAs are its own crystal's, unstrained, over the whole zone and with r²SCAN's shift from spin–orbit coupling. The edges of amorphous Al₂O₃ are the mean highest filled and lowest empty levels of 6 bulk cells of about 110 atoms. They lie in its bands' tails, lack spin–orbit coupling, and in HSE06 scatter by 0.16 and 0.10 eV. Learned potentials quenched those cells, which were picked from more for a low energy and a wide gap, and DFT relaxed them.", "known_errors": "Against 36 measured valence offsets at insulators, HSE06 was 0.73 eV off on average (36% of their size), mostly too low. That missed our marks, but beat predicting no change between like cases. Against 21 measured barriers for electrons, counted from either edge of the channel, HSE06 was 0.62 eV off on average (19% of their size). That missed our marks, but beat predicting no change between like cases. Laboratories differ by over 1 eV on several of these pairs, and many samples have an interlayer that these stacks lack. This stack's HSE06 barrier for holes from GaAs into amorphous Al₂O₃, as a mean over its interfaces, is 0.04 eV (1%) under the median of 3 laboratories' measurements, which span 0.7 eV. This stack's HSE06 barrier for electrons from the valence edge of GaAs into amorphous Al₂O₃, as a mean over its interfaces, is 0.83 eV (24%) under the median of 2 laboratories' measurements. So small an interface with a glass has a dipole of its own: over the unstrained models of SiO₂ on Si(001), HSE06's barrier for holes runs from 3.4 to 4.1 eV, a range of 18%. G₀W₀'s edges aren't shown to be better than the hybrids'. It has no vertex terms or vibrations, its gap of Si is 1.41 eV, or 26% over the 1.12 measured at room temperature, and a start from r²SCAN made seven crystals' gaps 6 to 15% narrower.", "band_offsets": [{"at": "interface 1, the upper cation-terminated (001) face of GaAs under Al₂O₃", "from": "GaAs", "into": "amorphous Al₂O₃", "barrier for holes, eV": {"HSE06": 2.76, "HISS": 3.27, "TASK": 2.35, "r²SCAN": 2.14}, "barrier for electrons, eV": {"HSE06": 1.43, "HISS": 1.62, "TASK": 2.21, "r²SCAN": 1.38}}, {"at": "interface 2, the lower cation-terminated (001) face of GaAs under Al₂O₃", "from": "GaAs", "into": "amorphous Al₂O₃", "barrier for holes, eV": {"HSE06": 2.77, "HISS": 3.26, "TASK": 2.32, "r²SCAN": 2.15}, "barrier for electrons, eV": {"HSE06": 1.42, "HISS": 1.63, "TASK": 2.24, "r²SCAN": 1.37}}], "layers": [{"material": "GaAs", "heights_angstrom": [-0.2, 17.8], "bulk_gap_eV": {"HSE06": 1.25, "HISS": 1.62, "TASK": 1.56, "r²SCAN": 0.85}, "the edges' shifts by G₀W₀ from HSE06, in the bulk crystal, eV": {"valence": -0.58, "conduction": -0.34}, "HSE06's slope of an electron's energy along z, eV/nm, by a fit that is drawn towards zero where the sites scatter": 0.05}, {"material": "amorphous Al₂O₃", "heights_angstrom": [17.8, 31.0], "bulk_gap_eV": {"HSE06": 5.44, "HISS": 6.51, "TASK": 6.12, "r²SCAN": 4.37}, "HSE06's slope of an electron's energy along z, eV/nm, by a fit that is drawn towards zero where the sites scatter": -0.06}], "this_cell's_own_gap_at_its_k_point_eV": {"HSE06": 2.25, "HISS": 2.57, "TASK": 2.42, "r²SCAN": 1.82}, "structure_in_HSE06": {"lattice_angstrom": [[11.336, 0.0, 0.0], [0.0, 11.336, 0.0], [-0.047, 0.197, 31.218]], "symbols": ["Ga", "Ga", "Ga", "Ga", "Ga", "Ga", "Ga", "Ga", "As", "As", "As", "As", "As", "As", "As", "As", "Ga", "Ga", "Ga", "Ga", "Ga", "Ga", "Ga", "Ga", "As", "As", "As", "As", "As", "As", "As", "As", "Ga", "Ga", "Ga", "Ga", "Ga", "Ga", "Ga", "Ga", "As", "As", "As", "As", "As", "As", "As", "As", "Ga", "Ga", "Ga", "Ga", "Ga", "Ga", "Ga", "Ga", "As", "As", "As", "As", "As", "As", "As", "As", "Ga", "Ga", "Ga", "Ga", "Ga", "Ga", "Ga", "Ga", "As", "As", "As", "As", "As", "As", "As", "As", "Ga", "Ga", "Ga", "Ga", "Ga", "Ga", "Ga", "Ga", "As", "As", "As", "As", "As", "As", "As", "As", "Ga", "Ga", "Ga", "Ga", "Ga", "Ga", "Ga", "Ga", "O", "O", "O", "O", "O", "O", "O", "O", "O", "O", "H", "O", "O", "O", "O", "O", "H", "O", "O", "O", "O", "O", "O", "O", "O", "O", "O", "Al", "Al", "O", "O", "Al", "Al", "O", "O", "O", "Al", "Al", "O", "O", "Al", "Al", "Al", "Al", "Al", "Al", "O", "O", "O", "O", "O", "O", "O", "O", "Al", "O", "O", "O", "O", "O", "Al", "Al", "Al", "O", "O", "Al", "O", "Al", "O", "O", "Al", "O", "O", "Al", "O", "Al", "Al", "O", "O", "Al", "Al", "O", "O", "O", "O", "O", "Al", "Al", "Al", "O", "Al", "O", "O", "O", "O", "Al", "Al", "O", "Al", "O", "Al", "O", "Al", "O", "O", "Al", "O", "Al", "Al", "O", "Al", "Al", "Al", "O", "O", "O", "O", "O", "Al", "Al", "O", "Al", "O", "O", "O", "Al", "Al", "O", "O", "O", "Al", "O", "O", "Al", "O", "Al", "O", "O", "Al", "Al", "Al", "Al", "Al", "O", "O", "O", "O", "Al", "Al", "Al", "O", "O", "Al"], "positions_angstrom": [[0.13, -0.08, 0.31], [2.86, 2.9, 0.97], [-0.43, 6.06, -0.09], [2.57, 8.82, 0.23], [5.26, 0.47, 0.48], [8.16, 2.74, 0.25], [5.8, 5.5, 0.32], [8.67, 8.7, 0.15], [1.34, 1.33, 1.92], [4.37, 4.44, 1.95], [1.26, 7.15, 1.47], [4.1, 10.05, 1.7], [6.96, 1.46, 1.87], [9.81, 4.29, 1.38], [7.07, 7.27, 1.48], [9.89, 10.05, 1.74], [-0.12, 2.97, 2.99], [2.79, 0.01, 3.3], [-0.04, 8.53, 3.05], [2.69, 5.84, 3.03], [5.7, 2.97, 3.33], [8.45, 0.04, 3.19], [5.61, 8.6, 3.0], [8.46, 5.74, 2.91], [1.33, 4.35, 4.45], [4.2, 1.51, 4.61], [1.32, 9.92, 4.58], [4.16, 7.22, 4.46], [7.14, 4.43, 4.57], [9.85, 1.56, 4.51], [7.0, 9.96, 4.53], [9.85, 7.12, 4.45], [-0.08, 0.1, 5.91], [2.74, 2.95, 5.94], [-0.07, 5.75, 5.91], [2.79, 8.57, 5.98], [5.63, 0.07, 5.99], [8.48, 2.95, 5.98], [5.59, 5.8, 5.89], [8.44, 8.53, 5.91], [1.34, 1.5, 7.35], [4.19, 4.37, 7.32], [1.35, 7.15, 7.36], [4.19, 10.0, 7.39], [7.04, 1.52, 7.37], [9.88, 4.35, 7.38], [7.01, 7.17, 7.36], [9.85, 10.0, 7.32], [-0.07, 2.91, 8.79], [2.77, 0.09, 8.79], [-0.06, 8.6, 8.77], [2.79, 5.76, 8.77], [5.59, 2.94, 8.76], [8.46, 0.08, 8.75], [5.61, 8.59, 8.8], [8.43, 5.74, 8.78], [1.37, 4.33, 10.15], [4.19, 1.51, 10.18], [1.36, 10.0, 10.22], [4.18, 7.19, 10.21], [7.01, 4.33, 10.21], [9.86, 1.48, 10.21], [7.05, 10.02, 10.18], [9.84, 7.19, 10.17], [-0.05, 0.09, 11.65], [2.75, 2.92, 11.57], [-0.04, 5.77, 11.54], [2.77, 8.59, 11.68], [5.64, 0.09, 11.59], [8.4, 2.86, 11.63], [5.61, 5.79, 11.62], [8.44, 8.6, 11.61], [1.38, 1.53, 13.06], [4.15, 4.35, 12.96], [1.33, 7.13, 13.05], [4.25, 10.04, 13.04], [6.99, 1.46, 13.1], [9.9, 4.32, 12.92], [6.99, 7.25, 13.05], [9.88, 9.97, 13.05], [-0.06, 2.99, 14.44], [2.89, 0.16, 14.44], [-0.03, 8.59, 14.5], [2.78, 5.7, 14.45], [5.49, 2.95, 14.41], [8.43, -0.02, 14.49], [5.54, 8.61, 14.59], [8.49, 5.76, 14.24], [1.36, 4.32, 15.96], [4.12, 1.65, 16.0], [1.58, 9.97, 15.78], [4.0, 7.2, 15.9], [6.99, 4.44, 15.58], [9.87, 1.49, 15.8], [7.09, 9.96, 16.08], [9.83, 7.05, 15.83], [0.22, 0.2, 16.98], [2.38, 2.72, 17.61], [0.16, 5.98, 17.33], [2.64, 8.59, 17.69], [5.82, 0.4, 17.23], [8.22, 2.89, 16.9], [5.62, 5.83, 17.05], [8.2, 8.03, 17.35], [7.0, 1.78, 17.89], [6.66, 7.17, 17.96], [0.9, 7.68, 17.91], [1.29, 1.24, 18.19], [-0.17, -0.92, 18.43], [2.83, 3.88, 19.01], [-0.08, 5.08, 18.93], [4.31, 8.39, 18.65], [4.8, -0.11, 18.7], [8.71, 3.69, 18.46], [5.03, 4.76, 18.04], [9.42, 8.02, 18.86], [1.18, -1.19, 30.7], [3.93, 1.96, 31.05], [-1.55, 7.72, 30.46], [6.91, 4.23, 30.91], [-0.56, 0.97, 30.4], [1.69, 4.28, 31.45], [0.1, 5.34, 29.57], [3.5, 8.48, 30.06], [6.01, 0.12, 30.08], [8.29, 1.85, 29.87], [5.68, 6.03, 29.72], [8.42, 9.84, 29.71], [6.82, 4.21, 25.16], [7.34, 6.5, 26.82], [4.83, 9.84, 27.84], [4.5, 5.54, 28.25], [5.01, 4.46, 25.41], [13.19, 12.22, 21.0], [13.22, -4.74, 20.29], [10.4, 5.17, 28.08], [5.81, 7.62, 19.55], [-12.04, 5.83, 24.02], [3.99, 0.06, 25.93], [10.75, -1.65, 23.33], [-4.2, -2.47, 24.09], [2.65, 7.92, 23.79], [15.06, 9.4, 23.6], [4.68, 13.98, 25.52], [17.19, -4.0, 26.34], [19.0, 11.68, 23.76], [7.23, -6.13, 20.81], [30.37, 0.12, 29.21], [2.98, 15.81, 23.03], [14.8, 18.03, 21.05], [8.88, -2.43, 27.1], [9.13, 13.64, 20.32], [-0.31, 8.17, 25.57], [12.39, 7.68, 23.01], [6.92, 12.09, 20.32], [2.02, 13.63, 26.37], [18.01, 2.11, 23.27], [-9.31, -6.9, 24.55], [10.4, 9.8, 21.59], [2.16, 2.74, 22.82], [15.68, 13.01, 28.21], [28.79, -2.38, 25.63], [9.04, 4.92, 20.86], [8.25, 10.19, 24.57], [10.87, 4.8, 25.39], [14.47, 1.71, 29.52], [10.03, 3.88, 19.69], [11.67, 3.17, 20.35], [10.61, 10.77, 25.82], [-1.6, 1.12, 21.36], [3.03, 5.38, 29.1], [-0.23, 8.71, 18.81], [24.53, 2.83, 29.11], [11.96, -6.11, 26.73], [5.21, 0.78, 20.11], [8.74, -1.96, 21.11], [6.42, 0.5, 25.21], [1.33, -2.87, 26.22], [7.34, 6.91, 20.4], [10.65, 7.62, 23.82], [4.38, -7.29, 20.08], [4.63, -6.96, 23.62], [12.03, 0.55, 28.02], [10.54, -0.25, 27.55], [13.58, 5.46, 26.01], [19.95, 15.85, 28.73], [19.26, 2.78, 27.04], [16.64, -5.05, 25.08], [11.64, 5.3, 21.65], [13.1, -12.99, 25.01], [12.87, 2.57, 24.61], [12.71, 4.75, 20.13], [3.74, -2.79, 28.38], [2.09, 20.35, 27.74], [1.71, 4.57, 29.78], [6.47, 21.66, 22.85], [-4.58, 5.21, 22.53], [6.04, 7.87, 23.04], [21.29, -4.42, 27.99], [7.55, 2.44, 19.5], [15.36, -1.59, 19.79], [-1.94, 16.47, 26.32], [20.82, 9.38, 25.5], [-2.57, 12.73, 24.84], [7.61, 4.57, 26.71], [10.9, -0.06, 20.78], [16.99, 10.52, 26.37], [21.22, -4.19, 22.05], [12.83, 12.02, 24.27], [-12.68, 5.27, 22.39], [4.92, 17.39, 20.23], [7.79, 12.48, 26.42], [-4.11, 15.13, 23.51], [8.78, 7.81, 24.68], [12.46, 11.29, 19.56], [23.05, 10.66, 24.47], [3.39, 1.18, 21.82], [22.1, 13.18, 22.62], [15.32, -10.48, 23.46], [11.01, 9.7, 28.51], [13.66, 7.18, 25.46], [13.66, 9.98, 19.22], [3.08, 10.89, 24.45], [5.39, 6.19, 23.33], [17.38, 4.53, 27.78], [12.23, -9.13, 21.67], [3.84, 8.44, 21.17], [6.68, 11.49, 27.61], [15.95, 7.24, 27.58], [9.01, 2.65, 28.42], [-6.0, -9.72, 24.28], [20.41, 0.68, 27.8], [4.35, 2.23, 20.69], [11.31, -2.74, 20.59], [16.17, 11.32, 28.76], [20.36, 3.86, 23.32], [4.28, -0.32, 21.19], [12.76, 10.35, 28.91], [11.16, 14.42, 24.95], [23.25, 7.07, 21.41], [-7.79, -4.78, 22.92], [6.38, 3.78, 20.08], [0.86, 2.29, 27.77], [-1.67, 8.54, 28.76], [9.84, 2.46, 24.0], [8.88, 7.69, 20.58], [16.36, -2.07, 22.25], [3.75, -6.47, 26.64], [14.36, 11.29, 29.28], [-0.66, 14.5, 27.98], [17.41, 9.31, 20.45], [-4.39, 4.86, 29.27], [15.04, 13.06, 26.6], [-4.0, 10.5, 21.21], [3.09, -6.68, 21.28], [8.57, 11.58, 22.23], [20.3, -4.24, 26.5]]}, "run_times": ["r²SCAN relaxation (257 atoms): 99 s on 16 vCPUs (AMD EPYC).", "r²SCAN single point with a search for lower states in the DFT code (257 atoms): 109 s on 32 vCPUs (AMD EPYC).", "HSE06 relaxation (257 atoms): 25 s on one H200.", "HSE06 single point with a search for lower states in the DFT code (257 atoms): 46 s on one H200.", "HISS single point with a search for lower states in the DFT code (257 atoms): 120 s on one H200.", "TASK single point with a search for lower states in the DFT code (257 atoms): 106 s on 32 vCPUs (AMD EPYC)."]}